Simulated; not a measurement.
{"material": "amorphous SiO₂/largely crystalline HfO₂ with an oxide layer of 50% In and 50% Nb, at 10.9×10¹⁴ cations/cm²", "family": "thinner and thicker dipole layers between amorphous silica and largely crystalline hafnia", "design": {"dopant": "Nb", "codopant": "In", "share": 50, "cations": 12}, "added_cations_1e14_per_cm2": {"In": 5.44, "Nb": 5.44}, "method": "Learned potentials made this structure. NEP89 quenched the two films, and PET-MAD relaxed them, and then, with every mass set to 25 u, melted the middle of the stack at 5000 K, held it at 3200 K for 4.5 ps, cooled it to 1400 K in 9 ps and then to 100 K, and relaxed it. r²SCAN at 500 eV (PAW, Γ point, dipole correction) then relaxed it for up to 12 steps, towards 0.12 eV/Å. Atoms tagged 0 stayed where the potentials put them, and those tagged 2 moved as one body. The undoped stacks' and crystalline oxides' values were calculated beforehand in the DFT code, with the same PAW files. A threshold shift is the vacuum step of a blank, which is the same stack with a layer of HfO₂, less this stack's. The blank's layer has as many cations as this one. What HSE06 adds to the blank is taken from a blank with eight. No cell was tested for whether bonds still join the silica to the hafnia.", "check_against_measurements": "At this dose the method failed its check. With La, Al and Y, mean shifts from the blank were 0.37 V off, where predicting no shift gives 0.29, though the three came out in the measured order. From the stack with no layer, which wasn't the check's zero, they were 0.20 V off. The measured values were interpolated or scaled from other doses, and the other elements and quantities are unchecked at this one. No measured shift was compared for In. No measured shift was compared for Nb.", "limits": "There is no silicon channel, gate metal or fixed charge, and the layer was put at the interface by hand. The potentials have no explicit long-range electrostatics. PET-MAD's energies favour large dipoles more than r²SCAN's do, so it probably exaggerates differences between layers. The slab's free faces can set its gap. The melt's height is fixed by an assumed volume for each oxide, which the added thickness mostly repeats.", "note": "This is one small glass. Its step scatters from glass to glass by 0.6 to 1.2 V, depending on the layer, so only the mean of many is a prediction. A state's shares are as the DFT code divides it among the atoms, and another division would give other shares.", "zero_of_the_shifts": "The blank only adds HfO₂ to HfO₂, which should shift nothing, yet its vacuum step lies 0.41 ± 0.05 V from that of the stack with no layer, for an unknown cause. So the zero of these shifts is unsure by about that much, and those from the blank were mostly more negative than the measured ones. This layer's mean shift is negative from the blank and positive from the stack with no layer, so the calculation doesn't show which way it moves a threshold.", "threshold_shift_of_all_cells_V": {"mean": -0.185, "standard_error": 0.071, "cells": 127, "mean_from_the_stack_with_no_layer": 0.226}, "r2SCAN": {"vacuum_step_hafnia_less_silica_eV": -2.997, "slab_gap_eV": 2.807, "highest_filled_state_shares": {"Si": 0.03, "O": 0.96, "Hf": 0.0, "In": 0.01, "Nb": 0.0}, "lowest_empty_state_shares": {"Si": 0.0, "O": 0.35, "Hf": 0.06, "In": 0.02, "Nb": 0.56}, "threshold_shift_V": 1.493, "largest_force_left_eV_per_angstrom": 0.107, "dopants": {"In": {"effective_coordination_number": 4.61, "oxygen_bond_angstrom": 2.121, "share_of_its_oxygens_on_Si": 0.5, "share_of_its_oxygens_on_Hf": 0.25}, "Nb": {"effective_coordination_number": 4.47, "oxygen_bond_angstrom": 1.902, "share_of_its_oxygens_on_Si": 0.27, "share_of_its_oxygens_on_Hf": 0.5}}, "Si_O_Si_bridges": 38, "oxygens_on_one_Si": 20, "O_O_bonds": 0}, "structure_from_the_learned_potentials": {"cell_angstrom": [10.5, 10.5, 31.0], "elements": "Si O Si O O O O O O Si O O Si O O O Si O O O Si O O O Si O O O O O Si O Si Si Si Si Si Si O O O O O Si Si O O O Si O O Si O Si Si O O Si O Si O O O O Si O O O O O Si O O Hf O O O O O O O O Hf Hf O Hf O O Hf O O O O O O O O O Hf Hf Hf Hf Hf Hf Hf O Hf O O O O O Hf Hf Hf Hf O O O Hf O O O Hf O O O Hf O O O O O Hf Hf O O O O Hf O Hf O O O O In O O In In O O O O O O O In O O Nb Nb O Nb O O O O O O In O O In Nb Nb O O Nb", "tags": "001010011000010001111111000001010000111000110110110101100110010001101110211221221112112121212112221212111221111211212211222211222212122112121221111111111111111111111111111111111111", "positions_angstrom": [[4.132, 8.754, 5.991], [2.688, 8.373, 5.289], [8.042, 2.327, 11.253], [7.721, 10.191, 6.352], [7.594, 8.105, 12.537], [3.812, 10.216, 6.599], [1.936, 1.716, 6.109], [4.852, 1.718, 10.131], [5.062, 9.307, 11.633], [5.612, 3.394, 6.703], [0.353, 2.418, 8.199], [10.269, 0.332, 6.705], [8.254, 7.881, 8.526], [9.392, 2.681, 10.413], [8.756, 3.938, 7.961], [3.432, 5.638, 8.409], [9.342, 2.672, 8.793], [2.379, 2.176, 10.974], [2.323, 8.529, 12.017], [6.96, 3.268, 10.531], [3.595, 8.948, 11.008], [9.247, 5.986, 11.845], [4.369, 9.865, 16.372], [1.424, 6.226, 9.981], [0.407, 1.832, 6.661], [3.043, 1.366, 8.379], [9.001, 9.326, 8.509], [4.945, 4.82, 6.28], [0.233, 7.231, 5.61], [8.103, 2.719, 12.833], [9.237, 6.753, 6.049], [3.593, 7.792, 9.88], [8.638, 3.799, 6.334], [2.546, 6.866, 9.034], [3.883, 5.871, 6.854], [1.753, 7.31, 6.136], [0.853, 9.095, 12.504], [4.278, 9.609, 14.793], [3.034, 10.278, 10.338], [9.83, 2.774, 5.834], [2.514, 5.866, 5.959], [5.71, 3.415, 8.307], [5.758, 3.899, 13.371], [9.599, 5.428, 15.162], [7.04, 8.724, 6.133], [4.614, 4.176, 10.925], [5.946, 1.332, 13.23], [8.46, 1.379, 8.315], [5.486, 3.187, 9.917], [7.533, 0.763, 11.108], [4.424, 7.41, 6.879], [8.75, 7.478, 11.529], [5.634, 8.903, 5.329], [4.443, 4.365, 12.54], [6.746, 2.679, 13.766], [9.16, 6.843, 7.672], [8.917, 5.226, 5.621], [3.27, 1.319, 9.967], [8.045, 7.505, 10.063], [3.354, 1.25, 6.81], [6.888, 8.104, 7.655], [0.471, 8.703, 14.027], [7.098, 3.296, 6.038], [4.581, 2.198, 6.299], [8.854, 0.055, 7.465], [1.906, 6.209, 13.517], [5.838, 9.318, 14.208], [1.863, 7.658, 7.756], [10.202, 8.338, 11.549], [4.357, 5.988, 12.835], [3.414, 6.641, 13.997], [8.114, 7.74, 5.386], [9.17, 1.537, 25.657], [7.767, 3.185, 17.162], [10.346, 4.834, 21.533], [6.361, 1.534, 25.707], [9.171, 5.039, 25.654], [8.274, 8.574, 21.957], [1.431, 3.286, 23.895], [3.927, 8.535, 25.658], [5.485, 8.485, 21.78], [9.383, 7.988, 17.87], [1.88, 8.602, 20.227], [10.466, 10.284, 25.283], [5.352, 1.6, 22.036], [4.43, 10.22, 21.585], [3.922, 1.542, 25.653], [0.627, 10.088, 20.834], [7.799, 1.536, 24.184], [2.717, 1.67, 22.072], [3.962, 6.785, 23.698], [7.073, 2.734, 15.339], [9.177, 8.537, 25.657], [6.703, 8.894, 18.105], [6.463, 4.657, 17.939], [3.918, 5.039, 25.658], [6.36, 5.035, 25.708], [3.956, 3.292, 23.698], [6.822, 5.181, 19.91], [5.216, 6.786, 25.284], [8.424, 9.84, 17.668], [2.55, 5.037, 24.182], [8.964, 3.265, 21.461], [9.234, 6.674, 21.614], [4.276, 6.729, 21.532], [6.682, 3.286, 23.894], [10.468, 6.786, 25.279], [7.39, 1.119, 17.575], [10.177, 0.064, 16.648], [8.056, 1.52, 22.071], [10.322, 1.873, 20.966], [9.208, 3.285, 23.7], [1.468, 5.285, 20.469], [1.693, 1.415, 20.332], [7.798, 5.036, 24.183], [6.802, 8.551, 20.117], [9.21, 10.284, 23.7], [1.112, 5.036, 25.705], [8.035, 3.55, 19.705], [9.26, 10.477, 21.494], [1.111, 1.535, 25.711], [6.368, 8.537, 25.709], [6.685, 10.285, 23.891], [5.211, 3.286, 25.281], [0.404, 6.192, 15.913], [5.568, 6.846, 19.891], [6.686, 6.787, 23.897], [5.218, 10.284, 25.282], [1.435, 10.286, 23.895], [3.961, 10.283, 23.7], [2.968, 8.514, 22.022], [9.211, 6.787, 23.697], [8.09, 6.755, 19.974], [2.554, 8.537, 24.184], [2.547, 1.536, 24.184], [0.469, 7.299, 20.946], [2.87, 4.982, 22.019], [1.437, 6.788, 23.889], [0.86, 1.662, 14.832], [10.462, 3.285, 25.284], [4.564, 2.191, 17.51], [7.803, 8.536, 24.185], [1.118, 8.534, 25.706], [1.703, 3.467, 19.664], [2.892, 6.767, 20.121], [8.692, 6.609, 14.508], [2.305, 1.514, 12.924], [8.198, 9.095, 15.75], [9.739, 2.623, 17.424], [1.843, 4.42, 14.789], [5.087, 5.732, 16.777], [8.484, 9.929, 19.755], [10.389, 4.448, 14.151], [3.619, 8.13, 14.486], [0.486, 5.71, 18.727], [3.046, 10.3, 20.107], [5.641, 10.276, 19.96], [3.882, 2.518, 19.972], [5.418, 0.247, 17.866], [5.321, 4.672, 21.264], [1.676, 8.331, 18.217], [4.341, 3.049, 21.693], [0.415, 7.115, 17.584], [6.187, 6.967, 15.626], [3.173, 3.176, 18.134], [0.685, 0.213, 12.465], [3.122, 3.587, 13.245], [3.555, 5.665, 15.347], [8.201, 10.392, 13.506], [1.981, 3.313, 16.565], [1.824, 1.341, 18.23], [10.023, 10.481, 14.435], [7.862, 5.057, 21.994], [3.708, 4.92, 18.093], [0.754, 6.085, 11.833], [6.654, 10.241, 12.478], [0.648, 1.723, 16.764], [3.477, 0.223, 13.981], [8.699, 4.72, 16.285], [7.355, 7.957, 14.622]]}, "structure_after_r2SCAN": {"cell_angstrom": [10.5, 10.5, 31.0], "elements": "Si O Si O O O O O O Si O O Si O O O Si O O O Si O O O Si O O O O O Si O Si Si Si Si Si Si O O O O O Si Si O O O Si O O Si O Si Si O O Si O Si O O O O Si O O O O O Si O O Hf O O O O O O O O Hf Hf O Hf O O Hf O O O O O O O O O Hf Hf Hf Hf Hf Hf Hf O Hf O O O O O Hf Hf Hf Hf O O O Hf O O O Hf O O O Hf O O O O O Hf Hf O O O O Hf O Hf O O O O In O O In In O O O O O O O In O O Nb Nb O Nb O O O O O O In O O In Nb Nb O O Nb", "tags": "001010011000010001111111000001010000111000110110110101100110010001101110211221221112112121212112221212111221111211212211222211222212122112121221111111111111111111111111111111111111", "positions_angstrom": [[4.132, 8.754, 5.991], [2.688, 8.373, 5.289], [8.076, 2.267, 11.213], [7.721, 10.191, 6.352], [7.576, 7.91, 12.451], [3.812, 10.216, 6.599], [1.936, 1.716, 6.109], [4.845, 1.712, 10.146], [5.105, 9.235, 11.546], [5.612, 3.394, 6.703], [0.353, 2.418, 8.199], [10.269, 0.332, 6.705], [8.254, 7.881, 8.526], [9.428, 2.668, 10.412], [8.756, 3.938, 7.961], [3.432, 5.638, 8.409], [9.342, 2.672, 8.793], [2.327, 2.181, 10.936], [2.417, 8.443, 11.988], [6.978, 3.206, 10.527], [3.615, 8.915, 10.954], [9.153, 5.757, 11.645], [4.474, 9.724, 16.297], [1.472, 6.238, 10.044], [0.407, 1.832, 6.661], [3.043, 1.366, 8.379], [9.001, 9.326, 8.509], [4.945, 4.82, 6.28], [0.233, 7.231, 5.61], [8.147, 2.595, 12.809], [9.237, 6.753, 6.049], [3.627, 7.832, 9.779], [8.638, 3.799, 6.334], [2.546, 6.866, 9.034], [3.883, 5.871, 6.854], [1.753, 7.31, 6.136], [0.927, 8.881, 12.489], [4.346, 9.517, 14.709], [3.048, 10.308, 10.424], [9.83, 2.774, 5.834], [2.514, 5.866, 5.959], [5.71, 3.415, 8.307], [5.839, 3.83, 13.312], [9.694, 5.26, 14.799], [7.04, 8.724, 6.133], [4.664, 4.184, 10.871], [5.957, 1.232, 13.097], [8.46, 1.379, 8.315], [5.508, 3.166, 9.894], [7.588, 0.704, 11.032], [4.424, 7.41, 6.879], [8.76, 7.292, 11.471], [5.634, 8.903, 5.329], [4.526, 4.326, 12.483], [6.753, 2.551, 13.678], [9.16, 6.843, 7.672], [8.917, 5.226, 5.621], [3.264, 1.328, 9.956], [8.038, 7.496, 10.044], [3.354, 1.25, 6.81], [6.888, 8.104, 7.655], [0.62, 8.604, 14.057], [7.098, 3.296, 6.038], [4.581, 2.198, 6.299], [8.854, 0.055, 7.465], [2.004, 6.135, 13.352], [5.899, 9.241, 14.115], [1.863, 7.658, 7.756], [10.236, 8.078, 11.638], [4.494, 5.941, 12.801], [3.471, 6.581, 13.89], [8.114, 7.74, 5.386], [9.433, 1.34, 25.379], [7.926, 3.008, 16.949], [10.591, 4.648, 21.212], [6.624, 1.337, 25.429], [9.434, 4.842, 25.376], [8.528, 8.373, 21.712], [1.694, 3.088, 23.617], [4.189, 8.338, 25.38], [5.722, 8.31, 21.545], [9.663, 7.829, 17.63], [2.132, 8.406, 19.898], [10.728, 10.086, 25.006], [5.599, 1.428, 21.782], [4.659, 10.044, 21.316], [4.184, 1.344, 25.375], [0.874, 9.898, 20.494], [8.061, 1.339, 23.906], [2.97, 1.44, 21.803], [4.225, 6.588, 23.42], [7.028, 2.492, 15.253], [9.44, 8.34, 25.38], [6.938, 8.715, 17.91], [6.696, 4.543, 17.694], [4.181, 4.842, 25.38], [6.623, 4.838, 25.43], [4.219, 3.095, 23.42], [7.066, 5.011, 19.657], [5.478, 6.589, 25.006], [8.652, 9.682, 17.467], [2.812, 4.84, 23.904], [9.216, 3.072, 21.175], [9.503, 6.486, 21.332], [4.511, 6.557, 21.263], [6.944, 3.089, 23.616], [10.731, 6.589, 25.001], [7.618, 0.954, 17.41], [10.374, -0.068, 16.469], [8.314, 1.329, 21.801], [10.581, 1.674, 20.73], [9.47, 3.088, 23.422], [1.729, 5.107, 20.167], [1.944, 1.21, 20.054], [8.061, 4.839, 23.906], [7.056, 8.366, 19.899], [9.473, 10.087, 23.422], [1.374, 4.839, 25.427], [8.257, 3.362, 19.443], [9.539, 10.297, 21.239], [1.374, 1.338, 25.433], [6.63, 8.34, 25.431], [6.947, 10.088, 23.614], [5.473, 3.089, 25.004], [0.525, 5.842, 15.663], [5.818, 6.667, 19.663], [6.949, 6.59, 23.619], [5.481, 10.087, 25.004], [1.697, 10.089, 23.618], [4.224, 10.086, 23.423], [3.201, 8.324, 21.74], [9.474, 6.59, 23.42], [8.351, 6.569, 19.71], [2.816, 8.34, 23.906], [2.81, 1.339, 23.906], [0.74, 7.115, 20.692], [3.113, 4.803, 21.744], [1.7, 6.591, 23.612], [0.887, 1.623, 14.608], [10.724, 3.088, 25.006], [4.827, 2.044, 17.272], [8.065, 8.339, 23.907], [1.38, 8.337, 25.429], [1.955, 3.274, 19.431], [3.16, 6.59, 19.831], [8.825, 6.541, 14.346], [2.321, 1.352, 12.808], [8.362, 8.996, 15.586], [9.932, 2.5, 17.24], [1.944, 4.33, 14.604], [5.23, 5.592, 16.57], [8.735, 9.73, 19.544], [10.532, 4.43, 13.656], [3.664, 8.061, 14.406], [0.776, 5.586, 18.429], [3.306, 10.091, 19.807], [5.921, 10.12, 19.76], [4.117, 2.263, 19.704], [5.642, 0.089, 17.682], [5.562, 4.469, 21.001], [1.967, 8.117, 17.893], [4.576, 2.855, 21.405], [0.667, 6.956, 17.24], [6.318, 6.856, 15.458], [3.394, 2.971, 17.869], [0.708, 0.004, 12.367], [3.237, 3.501, 13.147], [3.599, 5.62, 15.263], [8.225, 10.166, 13.371], [2.188, 3.148, 16.324], [2.045, 1.184, 17.969], [10.047, 10.354, 14.269], [8.12, 4.865, 21.728], [3.925, 4.717, 17.918], [0.672, 5.692, 11.791], [6.669, 10.153, 12.336], [0.817, 1.599, 16.534], [3.526, 0.164, 13.955], [8.832, 4.375, 15.812], [7.446, 7.884, 14.457]]}, "run_times": ["melt and quench of 2 cells with the learned potential PET-MAD, 64 runs (180 atoms): 2,372 to 5,645 s each on 4 vCPUs (AMD EPYC, Intel Xeon).", "r²SCAN relaxation, 128 runs (180 atoms): 135 to 1,018 s each on 16 vCPUs (AMD EPYC, Intel Xeon).", "HSE06 single point, 4 runs (180 atoms): 771 to 895 s each on 16 vCPUs (AMD EPYC)."]}